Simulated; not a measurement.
{"formula": "KZn(BH4)Cl2", "space_group": "P2_1/m", "property": "Seebeck coefficient against doping and temperature", "of": {"carriers": "holes"}, "method": {"name": "Boltzmann equation at a constant relaxation time, on HSE06's bands with spin–orbit coupling, as our own script fitted them to its levels and r²SCAN's", "program": "The DFT code and BoltzTraP2 26.3.1", "known_error": "In our only tests with gaps over 1 eV in r²SCAN, on three oxides and TiCoSb, whose gaps reach 2.2 eV, it fell short of all 14 measured coefficients, typically by a third."}, "notes": ["BoltzTraP2 interpolated the bands from 190 k-points that symmetry leaves distinct, and misses further points near the edges by about 1 meV.", "Each mass is that of one parabolic band with as many holes and the same conductivity or Seebeck coefficient.", "While one sign of carrier conducts, the coefficient depends on how the relaxation time changes with energy, and not on its length. The second set of values has scattering in proportion to the density of states, which in doped crystals missed measurements by more, nearly always falling short, and sometimes had the wrong sign.", "The highest power factor is sought among the dopings of 10¹⁷ to 10²¹ per cm³ that give the coefficient the carriers' own sign, and leave the Fermi level within 0.5 eV of the gap.", "Doping only moves the Fermi level in the static crystal's bands, which is crude at 10²¹ per cm³. Phonon drag and polarons are left out, and whether the crystal can be so doped or so heated isn't calculated.", "The remaining notes are on the crystal's structure and ground state.", "The gap in r²SCAN is typically 20 to 30% too narrow, by our tests."], "caution": "Some of these results are doubtful; see the notes after them.", "structure": {"cell": {"a": 6.414, "b": 6.007, "c": 8.331, "beta": 103.99}, "sites": [["K", "2e", 0.0031, 0.25, 0.2756], ["Zn", "2e", 0.4917, 0.25, 0.6681], ["B", "2e", 0.7196, 0.25, 0.9087], ["H", "2e", 0.6386, 0.25, 0.0247], ["H", "2e", 0.9125, 0.25, 0.9356], ["H", "4f", 0.3414, 0.5761, 0.1722], ["Cl", "2e", 0.1441, 0.25, 0.6645], ["Cl", "2e", 0.5571, 0.25, 0.4162]], "relaxed_in": "r²SCAN", "starting_structure": "a calculated one from the Materials Project"}, "values": {"net_doping_per_cm3": [1e+18, 1e+19, 1e+20, 1e+21], "seebeck_coefficient_microvolt_per_K": {"300 K": [719, 521, 322, 114], "600 K": [751, 553, 354, 148], "900 K": [776, 577, 378, 177]}, "seebeck_coefficient_with_scattering_by_density_of_states_microvolt_per_K": {"300 K": [746, 547, 349, 144], "600 K": [766, 567, 367, 154], "900 K": [772, 573, 374, 165]}, "seebeck_coefficient_by_axis_microvolt_per_K": {"best conducting": {"300 K": [722, 523, 324, 115], "600 K": [749, 551, 351, 143], "900 K": [767, 569, 370, 165]}, "second": {"300 K": [650, 452, 253, 60], "600 K": [851, 653, 461, 319], "900 K": [936, 738, 540, 345]}, "third": {"300 K": [642, 443, 241, 9], "600 K": [786, 589, 396, 278], "900 K": [932, 734, 538, 360]}}, "conductivity_over_relaxation_time_1e18_per_ohm_m_s": {"300 K": [0.0065, 0.065, 0.65, 6.2], "600 K": [0.0058, 0.058, 0.57, 5.4], "900 K": [0.0048, 0.048, 0.48, 4.4]}, "conductivity_over_relaxation_time_by_axis_1e18_per_ohm_m_s": {"best conducting": {"300 K": [0.019, 0.19, 1.9, 18], "600 K": [0.017, 0.17, 1.7, 16], "900 K": [0.014, 0.14, 1.4, 12]}, "second": {"300 K": [0.00038, 0.0038, 0.036, 0.2], "600 K": [0.00032, 0.0032, 0.032, 0.33], "900 K": [0.00052, 0.0052, 0.053, 0.61]}, "third": {"300 K": [0.00022, 0.0022, 0.021, 0.095], "600 K": [0.00014, 0.0014, 0.013, 0.11], "900 K": [0.00019, 0.0019, 0.019, 0.21]}}, "fermi_level_below_the_valence_band_top_eV": {"300 K": [-0.17, -0.11, -0.04, 0.04], "600 K": [-0.37, -0.25, -0.13, 0.02], "900 K": [-0.58, -0.4, -0.22, -0.02]}, "conductivity_mass_in_electron_masses": {"300 K": [4.3, 4.3, 4.4, 4.6], "600 K": [4.9, 4.9, 4.9, 5.2], "900 K": [5.9, 5.9, 5.9, 6.4]}, "seebeck_mass_in_electron_masses": {"300 K": [5.8, 5.7, 5.6, 4.2], "600 K": [3.7, 3.7, 3.6, 3.0], "900 K": [3.0, 3.0, 2.9, 2.6]}, "highest_power_factor_over_relaxation_time_1e10_W_per_m_K2_s": {"300 K": 10, "600 K": 13, "900 K": 14}, "doping_at_that_power_factor_per_cm3": {"300 K": 5e+20, "600 K": 6e+20, "900 K": 8e+20}, "seebeck_coefficient_at_that_power_factor_microvolt_per_K": {"300 K": 186, "600 K": 194, "900 K": 194}, "gap_of_these_bands_eV": 6.47}, "ground_state": {"method": "r²SCAN", "program": "dft", "energy_above_hull_meV_per_atom": 25, "magnetic_order": "none"}, "notes_on_the_results": {"notes": ["The bands are r²SCAN's, corrected by a fit to HSE06's own levels at 54 k-points. Near the edges the fit misses a point that is left out of it by about 2 meV, on average.", "The bands have a gap of 6.47 eV, against a gap of 5.69 eV in r²SCAN with spin–orbit coupling.", "Within 0.3 eV of their top, the valence bands have maxima at the zone-boundary point k = (0.5, 0, 0) (one valley), at Γ (one valley, 0.21 eV lower), at the zone-boundary point k = (0, 0.5, 0) (one valley, 0.27 eV lower) and at Γ (one valley, 0.29 eV lower). Here k is in the reciprocal axes of the conventional cell. Valleys with a barrier of under 15 meV between them count as one.", "The values without an axis are for grains of all orientations side by side. In so low a symmetry the axes are the conductivity's principal ones, which are found anew at each doping and temperature. It can conduct under 5% as well along the second and along the third as it does at best, so the coefficient there is of little use."]}, "run_times": {"this_property": ["r²SCAN+SOC single point with band energies, 5 runs (18 atoms, 36 k-points): from 11 s (bands at 6 k-points) to 82 s (bands at 146 k-points) on 16 vCPUs, summing to 2.8 min.", "Gaussian-process model of a hybrid's correction to the bands, 3 runs: 2 to 3 s each on 4 vCPUs (AMD EPYC), summing to 7 s.", "HSE06+SOC single point with band energies, 2 runs (18 atoms, 12 k-points, light settings): 68 s (bands at 20 k-points) and 2.5 min (bands at 28 k-points) on 16 vCPUs.", "BoltzTraP2, band interpolation and Boltzmann transport (18 atoms, 12 bands, 190 irreducible k-points): 6 s on 4 vCPUs (AMD EPYC).", "BoltzTraP2, band interpolation and search for valleys (18 atoms, 12 bands, 190 irreducible k-points): 4 s on 4 vCPUs (AMD EPYC).", "Together these used 1.7 vCPU-hours."]}}